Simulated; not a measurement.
{"formula": "OsAsS", "space_group": "P2_1/c", "property": "refractive index and optical absorption", "method": {"name": "r²SCAN by independent particles, moved to HSE06's gap, without excitons, local fields, phonons or spin–orbit coupling", "program": "dft", "known_error": "In our tests on 54 crystals with direct gaps over 1.2 eV, it missed the refractive index measured below the gap by 3% on average, while Abbe numbers were about a quarter too high, and absorption near the edge was often only half the measured."}, "notes": ["If p, d or f levels of Os form a band edge, spin–orbit coupling mixes them, which can brighten a weak or forbidden transition, though not one that parity forbids, and can shrink the spread between polarisations.", "The onsets share the error of HSE06's gap. In our tests on 13 compounds of Ru, Rh or Os without moments, to which it gave under 2.3 eV, HSE06's gap was always wider than the measured one, by 0.35 eV on average.", "Coordinates of k are in the reciprocal axes of the conventional cell.", "The remaining notes are on the crystal's structure and ground state.", "The gap in r²SCAN is typically 20 to 30% too narrow, by our tests.", "With spin–orbit coupling a gap in r²SCAN is usually too narrow, so it needn't be nearer the real one than the gap without."], "caution": "Some of these results are doubtful; see the notes after them.", "structure": {"cell": {"a": 5.95, "b": 5.917, "c": 5.996, "beta": 111.15}, "sites": [["Os", "4e", 0.2166, 0.0053, 0.204], ["As", "4e", 0.3506, 0.6268, 0.1264], ["S", "4e", 0.1562, 0.1272, 0.8147]], "relaxed_in": "r²SCAN", "starting_structure": "a calculated one from the Materials Project"}, "values": {"refractive_index_at_long_wavelengths": 3.74, "electronic_permittivity": 14.0, "refractive_index_at_589_nm": 4.51, "refractive_index_at_589_nm_by_polarisation": {"at 7° from a": 4.17, "nearly perpendicular to the ab plane": 4.46, "along b": 4.88}, "birefringence_at_long_wavelengths": 0.134, "birefringence_at_589_nm": 0.709, "abbe_number": null, "onset_of_direct_absorption_at_1_per_μm_eV": 2.16, "onset_above_band_gap_eV": 0.25, "onset_of_direct_absorption_at_10_per_μm_eV": 2.26, "direct_absorption_at_589_nm_per_μm": 0, "efficiency_of_an_ideal_solar_cell_0.5_μm_thick_by_direct_absorption_percent": 16.7}, "ground_state": {"method": "r²SCAN", "program": "dft", "energy_above_hull_meV_per_atom": 0, "magnetic_order": "none"}, "notes_on_the_results": {"notes": ["Every transition is moved up by 0.62 eV, which makes the least direct gap 2.16 eV, as in HSE06. The band gap in HSE06 is 1.91 eV, and without phonons nothing is absorbed between the two.", "The transition across r²SCAN's least direct gap, at a point near k = (0.17, 0.29, 0.04), is weak: its Kane energy 2|p|²/m is 0.03 eV, as a mean over polarisations. The first transition at that point whose mean Kane energy is 1 eV or more lies 1.99 eV higher.", "Some polarisation reaches 1 per μm at 2.16 eV, and at 2.34 eV all of them do, a spread of 0.18 eV. The first polarisation lies along b and the last at 3° from a, 90° apart.", "Up to 9 eV, the mean ε₂, smoothed by 0.1 eV, has a peak of 23 at 4.4 eV.", "The mean index rises by 0.1972 from 656 to 486 nm, for an Abbe number of 17.9, which doesn't count, since the crystal absorbs at or near those wavelengths.", "Sunlight (AM1.5G) offers 16.8 mA/cm² above the band gap of 1.91 eV, of which a film 500 nm thick on a mirror, with no reflection at its front, absorbs 11.4 by direct transitions. With only the radiative loss of a perfect absorber with that gap, a film's efficiency would be 16.7%.", "Spin–orbit coupling, which is left out, narrows the least direct gap by 0.15 eV, and may move the onsets by as much. The absorption at 589 nm could then be much stronger."]}, "run_times": {"this_property": ["HSE06 single point with band energies (12 atoms, 80 k-points, bands at 7 k-points): 26 s on 16 vCPUs (AMD EPYC).", "r²SCAN single point with independent-particle optics (12 atoms, 96 k-points, 135 bands, k·p interpolation between the k-points): 74 s on 4 vCPUs (Intel Xeon).", "r²SCAN single point with independent-particle optics (12 atoms, 96 k-points, 1 k-point for the optics, 39 empty bands): 26 s on 4 vCPUs (Intel Xeon).", "Together these used 14 vCPU-minutes."]}}